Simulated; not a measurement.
{"formula": "Y3In2Ga2", "space_group": "C2/m", "property": "plasma frequency and Fermi velocity", "method": {"name": "r²SCAN", "program": "The DFT code and BoltzTraP2 26.3.1", "known_error": "In our tests on 28 metals, its plasma frequencies missed the measured ones by 13% in the median and were mostly too high, most of all in the magnets Fe and FeSn, at 1.7 and 2.6 times the measured."}, "notes": ["BoltzTraP2 interpolated the bands from 845 irreducible k-points. The sums over the Fermi surface are at 300 K, without spin–orbit coupling. The plasma frequency is Drude's, unscreened. All electrons are taken to have one mean free path λ, which isn't calculated. Correlations that make electrons heavier are left out.", "These are the figures of the magnetic order that is given, and can change much with that order."], "caution": "The crystal's structure or ground state is in some doubt; see the notes after the results.", "structure": {"cell": {"a": 11.498, "b": 4.063, "c": 8.164, "beta": 113.66}, "sites": [["Y", "2a", 0, 0, 0], ["Y", "4i", 0.1899, 0, 0.6542], ["In", "4i", 0.4605, 0, 0.6591], ["Ga", "4i", 0.3132, 0, 0.0586]], "relaxed_in": "r²SCAN", "starting_structure": "a calculated one from the Alexandria database"}, "values": {"plasma_frequency_eV": 3.47, "rms_fermi_velocity_1e5_m_per_s": 4.23, "resistivity_times_mean_free_path_1e-16_ohm_m2": 18.8, "lowest_plasma_frequency_eV": 2.73, "highest_plasma_frequency_eV": 4.01, "resistivity_times_mean_free_path_along_best_axis_1e-16_ohm_m2": 15.2, "resistivity_times_mean_free_path_along_worst_axis_1e-16_ohm_m2": 26.9, "spin_polarisation_of_current_percent": 11}, "ground_state": {"method": "r²SCAN", "program": "dft", "energy_above_hull_meV_per_atom": 52, "magnetic_order": "ferromagnetic", "kind_of_order_is_decided_in_this_method": false}, "notes_on_the_results": {"notes": ["The plasma frequency is 4.01 eV along b, 3.54 at 8° from a and 2.73 at 8° from the normal to the ab plane, with a root mean square of 3.47.", "The resistivity times λ is 15.2 × 10⁻¹⁶ Ω m² along b, 17.8 at 12° from a and 26.9 at 12° from the normal to the ab plane, with a harmonic mean of 18.8.", "The mean plasma frequency is 2.58 eV for the majority spin and 2.32 eV for the minority spin, which add in squares. In these sums the two spins have 0.27 and 0.37 states per eV and atom, with root-mean-square velocities of 4.88 and 3.69 × 10⁵ m/s. With one relaxation time, the current's spin polarisation is 11%, in favour of the majority spin.", "The remaining notes are on the crystal's structure and ground state.", "The magnetic order is undecided, since the lowest states are too close to rank with confidence. DFT often gives a metal weak moments that the real one lacks, so this one's may not be real."]}, "run_times": {"this_property": ["r²SCAN single point with band energies, 5 runs (7 atoms, 525 k-points, spin-polarised): from 25 s (bands at 134 k-points) to 56 s (bands at 845 k-points) on 16 vCPUs, summing to 3.1 min.", "BoltzTraP2, band interpolation and Boltzmann transport, 3 runs (7 atoms, 10 bands): from 6 s (349 irreducible k-points) to 7 s (845 irreducible k-points) on 4 vCPUs (AMD EPYC), summing to 20 s.", "Together these used 51 vCPU-minutes."]}}